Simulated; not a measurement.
{"formula": "C", "crystal": "diamond", "space_group": "Fd-3m", "property": "how much a point defect lowers the lattice thermal conductivity", "of": {"defect": "Si on C's site", "site": "8a (0.125, 0.125, 0.125)", "charge": 0, "unpaired_electrons": 0, "guest's_distance_from_that_site_in_r²SCAN_Å": 0.0, "masses_amu": {"Si": 28.1, "C": 12.0}, "1e20_per_cm3_as_percent_of_the_atoms": 0.056}, "series": ["Defects on C's site in diamond, at a charge of 0, as scatterers of heat", "Si on C's site in diamond, at each charge, as a scatterer of heat", "Si on C's site in different crystals, at a charge of 0, as a scatterer of heat"], "method": {"programs": "VASP 6.6.1 for the forces, phono3py 4.13 for three-phonon scattering and the Boltzmann equation, FourPhonon 1.3 for four-phonon scattering, and our own scripts for the sum over the three lowest branches, isotope scattering (by Tamura's formula), relaxations, force constants and T-matrix", "steps": ["The defect's spin and starting structure were taken from a separate search of ours in VASP, among several structures. By that search's energies in r²SCAN, set against HSE06's band edges, this is its stable charge for Fermi levels from 0 to 5.3 eV above the valence-band top, in a gap of 5.3 eV.", "It was relaxed in r²SCAN in supercells of 64 and 216 sites, and from r²SCAN's structure in HSE06 and in PBEsol in 64, each at that method's own lattice constants. Since one k-point can distort a defect in the small supercell, r²SCAN relaxed it there with 4 symmetric ones, and the force that one alone then leaves was taken out of the other two methods' relaxations. Its distances and stretching constants are given for the large supercell in r²SCAN, and for the small one in the other two.", "In each of those, force constants were calculated for the guest and its first neighbours, and for any far-moved or spin-bearing atoms and their neighbours, by moves of ±0.02 Å, with symmetry used for equivalent atoms. In r²SCAN's small supercell that was done for the nearest 17 atoms, out to about the second neighbours, and every method takes the outer ones' part from there. HSE06 and PBEsol take the change from the small supercell to the large one from r²SCAN. Further out, to about 7 Å, the change in the force constants comes from the defect's strain and the pure crystal's third-order constants.", "Each phonon's rate of scattering is the T-matrix's, which holds to all orders for one defect in an endless crystal (after Mingo and others, 2010). It's averaged over the defect's orientations, multiplied by the concentration, and added to the phonon's other rates. A rate that is given for a frequency is a weighted mean over the phonons within about 12% of it, each scaled to it as the fourth power (or within about 20% and as the square, for the pure crystal's). So near a sharp resonance it can be far from the rate at that very frequency. Mass and bonds interfere, so their separate parts don't add up to the whole. A resonance here is a frequency at which one scattering channel's phase shift rises through an odd multiple of π/2, where that channel scatters as strongly as it can. It may be sharp or very broad, and is counted only if the shift goes on by at least 0.1π before it falls back. The shifts are found with the crystal's spectrum smoothed over about 0.2% of its highest frequency, so a resonance that needs a sharper feature of that spectrum, such as a flat band's edge, isn't counted. In 200 tests on coarser grids of frequencies and wavevectors, 96% gave the same result within 3%. In the others the lowest resonance moved by up to 60%, or was found on only one grid.", "The pure crystal was relaxed in each method, at 0 K and with no thermal expansion. HSE06's was relaxed in r²SCAN with the hybrid's change in the forces and stress added, as found in a supercell of 64 atoms.", "Its harmonic force constants come from moving each atom by ±0.02 Å, in r²SCAN in a supercell of 216 atoms. HSE06's and PBEsol's are those, plus the method's own difference from r²SCAN in 64 atoms. Each supercell has one k-point, away from Γ, and a cutoff of 420 eV.", "Its third- and fourth-order constants were fitted to the forces in small, randomly shaken supercells, in r²SCAN and in PBEsol. HSE06 has no fit of its own. It takes r²SCAN's, with the third order multiplied by 1.06, the ratio of the two methods' cubic forces in one shaken supercell.", "The conductivity is the lattice's alone, with three-phonon, four-phonon and natural isotope scattering, and is a mean over directions unless one is named. Relaxation times were summed over a mesh of 29,791 wavevectors, except in the three lowest branches, which our own script summed over 6,000 distinct ones that crowd towards Γ. There the three- and four-phonon rates are interpolated, with the three-phonon ones near Γ calculated on meshes two and four times as fine. For longer waves than were calculated, both are taken to fall as the square of the frequency. What the full solution of the Boltzmann equation adds to the relaxation times' result was taken from a mesh of 9,261 wavevectors, and the tunnelling between branches was added."], "known_error": "This method missed our pass mark against measurements at 300 K. For 11 impurities that give few free carriers, r²SCAN's added thermal resistivity is typically off by a factor of 1.6, either way, where the mark was 1.5. The worst three are off by 2.5 to 3, and the conductivity itself typically by 22%. Of 21 pairs of their samples that differ clearly, 15 are in the right order. A twelfth impurity gave no result. The change in the force constants is cut off beyond the nearest atoms, in every method alike. Against r²SCAN's own forces for a frozen sound wave, on ten dopants, that put the bonds' part of the scattering off by about 10% in the middle of the acoustic band, and by a typical factor of 1.5 (2.7 at worst) at the lowest frequencies tested, either way. Against published calculations of 12 defects, r²SCAN's added resistivity is within 40% for nine. For three shallow dopants it's about two to four times smaller than theirs, which we haven't explained."}, "results": {"r²SCAN": {"mean_conductivity_at_300_K_W_per_m_K": {"pure": 2250, "1e17 per cm³": 2240, "1e18 per cm³": 2150, "1e19 per cm³": 1670, "1e20 per cm³": 853, "1e21 per cm³": 361}, "defects_per_cm3_that_lower_it_by": {"a tenth": 2.5e+18, "half": 4.4e+19}, "with_1e20_defects_per_cm3": {"fall_at_300_K_percent": 62, "added_thermal_resistivity_at_300_K_m_K_per_kW": 0.73, "conductivity_at_300_K_with_part_of_the_scattering_W_per_m_K": {"the change of mass alone": 976, "the change of the bonds alone": 1180}, "other_conductivities_W_per_m_K": {"at 200 K": {"pure": 4770, "with_defects": 1820}, "at 400 K": {"pure": 1540, "with_defects": 644}, "at 600 K": {"pure": 964, "with_defects": 497}, "with boundaries that limit free paths to 20 nm, at 300 K": {"pure": 77.9, "with_defects": 64.2}, "with boundaries that limit free paths to 100 nm, at 300 K": {"pure": 314, "with_defects": 184}, "with boundaries that limit free paths to 1000 nm, at 300 K": {"pure": 1220, "with_defects": 440}}, "below_which_half_of_the_heat_is_carried_by_relaxation_times_at_300_K": {"frequency_THz": {"pure": 14}, "free_path_nm": {"pure": 500}}, "mean_scattering_rates_of_phonons_at_300_K_per_ns": {"4 THz": {"by_the_defects": 0.15, "by_their_mass_alone": 0.083, "by_their_bonds_alone": 0.065, "in_the_pure_crystal": 4.3}, "6 THz": {"by_the_defects": 0.83, "by_their_mass_alone": 0.49, "by_their_bonds_alone": 0.34, "in_the_pure_crystal": 8.7}, "8 THz": {"by_the_defects": 3.3, "by_their_mass_alone": 1.9, "by_their_bonds_alone": 1.2, "in_the_pure_crystal": 13}, "12 THz": {"by_the_defects": 71, "by_their_mass_alone": 22, "by_their_bonds_alone": 7.3, "in_the_pure_crystal": 19}, "16 THz": {"by_the_defects": 160, "by_their_mass_alone": 110, "by_their_bonds_alone": 56, "in_the_pure_crystal": 21}, "24 THz": {"by_the_defects": 87, "by_their_mass_alone": 58, "by_their_bonds_alone": 66, "in_the_pure_crystal": 40}}}, "lowest_resonance": {"frequency_THz": 14}, "the_guest's_neighbours": [{"to": "4 C", "distance_Å": 1.72, "stretching_constant_eV_per_Å2": 28.8}], "C's_neighbours_in_the_pure_crystal": [{"to": "4 C", "distance_Å": 1.54, "stretching_constant_eV_per_Å2": 13.8}], "principal_stiffnesses_against_moving_that_atom_alone_eV_per_Å2": {"Si": [52.1, 52.1, 52.1], "C in the pure crystal": [46.2, 46.2, 46.2]}}, "HSE06": {"mean_conductivity_at_300_K_W_per_m_K": {"pure": 2510, "1e17 per cm³": 2500, "1e18 per cm³": 2390, "1e19 per cm³": 1850, "1e20 per cm³": 947, "1e21 per cm³": 399}, "defects_per_cm3_that_lower_it_by": {"a tenth": 2.4e+18, "half": 4.3e+19}, "with_1e20_defects_per_cm3": {"fall_at_300_K_percent": 62, "added_thermal_resistivity_at_300_K_m_K_per_kW": 0.66, "conductivity_at_300_K_with_part_of_the_scattering_W_per_m_K": {"the change of mass alone": 1110, "the change of the bonds alone": 1300}, "other_conductivities_W_per_m_K": {"at 200 K": {"pure": 5440, "with_defects": 2020}, "at 400 K": {"pure": 1700, "with_defects": 706}, "at 600 K": {"pure": 1060, "with_defects": 544}, "with boundaries that limit free paths to 20 nm, at 300 K": {"pure": 79.3, "with_defects": 65.4}, "with boundaries that limit free paths to 100 nm, at 300 K": {"pure": 323, "with_defects": 188}, "with boundaries that limit free paths to 1000 nm, at 300 K": {"pure": 1300, "with_defects": 457}}, "below_which_half_of_the_heat_is_carried_by_relaxation_times_at_300_K": {"frequency_THz": {"pure": 14}, "free_path_nm": {"pure": 580}}, "mean_scattering_rates_of_phonons_at_300_K_per_ns": {"4 THz": {"by_the_defects": 0.15, "by_their_mass_alone": 0.078, "by_their_bonds_alone": 0.071, "in_the_pure_crystal": 3.3}, "6 THz": {"by_the_defects": 0.85, "by_their_mass_alone": 0.46, "by_their_bonds_alone": 0.37, "in_the_pure_crystal": 6.9}, "8 THz": {"by_the_defects": 3.4, "by_their_mass_alone": 1.8, "by_their_bonds_alone": 1.3, "in_the_pure_crystal": 11}, "12 THz": {"by_the_defects": 77, "by_their_mass_alone": 20, "by_their_bonds_alone": 7.9, "in_the_pure_crystal": 17}, "16 THz": {"by_the_defects": 160, "by_their_mass_alone": 100, "by_their_bonds_alone": 61, "in_the_pure_crystal": 19}, "24 THz": {"by_the_defects": 91, "by_their_mass_alone": 57, "by_their_bonds_alone": 71, "in_the_pure_crystal": 38}}}, "lowest_resonance": {"frequency_THz": 14}, "the_guest's_neighbours": [{"to": "4 C", "distance_Å": 1.71, "stretching_constant_eV_per_Å2": 30.5}], "C's_neighbours_in_the_pure_crystal": [{"to": "4 C", "distance_Å": 1.53, "stretching_constant_eV_per_Å2": 15.6}], "principal_stiffnesses_against_moving_that_atom_alone_eV_per_Å2": {"Si": [53.1, 53.1, 53.1], "C in the pure crystal": [48.9, 48.9, 48.9]}}, "PBEsol": {"mean_conductivity_at_300_K_W_per_m_K": {"pure": 2220, "1e17 per cm³": 2210, "1e18 per cm³": 2120, "1e19 per cm³": 1660, "1e20 per cm³": 848, "1e21 per cm³": 352}, "defects_per_cm3_that_lower_it_by": {"a tenth": 2.6e+18, "half": 4.6e+19}, "with_1e20_defects_per_cm3": {"fall_at_300_K_percent": 62, "added_thermal_resistivity_at_300_K_m_K_per_kW": 0.73, "conductivity_at_300_K_with_part_of_the_scattering_W_per_m_K": {"the change of mass alone": 991, "the change of the bonds alone": 1160}, "other_conductivities_W_per_m_K": {"at 200 K": {"pure": 4770, "with_defects": 1790}, "at 400 K": {"pure": 1510, "with_defects": 641}, "at 600 K": {"pure": 934, "with_defects": 493}, "with boundaries that limit free paths to 20 nm, at 300 K": {"pure": 79.5, "with_defects": 65.6}, "with boundaries that limit free paths to 100 nm, at 300 K": {"pure": 319, "with_defects": 186}, "with boundaries that limit free paths to 1000 nm, at 300 K": {"pure": 1210, "with_defects": 437}}, "below_which_half_of_the_heat_is_carried_by_relaxation_times_at_300_K": {"frequency_THz": {"pure": 14}, "free_path_nm": {"pure": 490}}, "mean_scattering_rates_of_phonons_at_300_K_per_ns": {"4 THz": {"by_the_defects": 0.17, "by_their_mass_alone": 0.088, "by_their_bonds_alone": 0.078, "in_the_pure_crystal": 4.1}, "6 THz": {"by_the_defects": 0.96, "by_their_mass_alone": 0.52, "by_their_bonds_alone": 0.41, "in_the_pure_crystal": 8.2}, "8 THz": {"by_the_defects": 4.0, "by_their_mass_alone": 2.1, "by_their_bonds_alone": 1.4, "in_the_pure_crystal": 13}, "12 THz": {"by_the_defects": 110, "by_their_mass_alone": 26, "by_their_bonds_alone": 9.4, "in_the_pure_crystal": 19}, "16 THz": {"by_the_defects": 150, "by_their_mass_alone": 98, "by_their_bonds_alone": 76, "in_the_pure_crystal": 22}, "24 THz": {"by_the_defects": 79, "by_their_mass_alone": 56, "by_their_bonds_alone": 59, "in_the_pure_crystal": 42}}}, "lowest_resonance": {"frequency_THz": 14}, "the_guest's_neighbours": [{"to": "4 C", "distance_Å": 1.72, "stretching_constant_eV_per_Å2": 28.8}], "C's_neighbours_in_the_pure_crystal": [{"to": "4 C", "distance_Å": 1.54, "stretching_constant_eV_per_Å2": 14.2}], "principal_stiffnesses_against_moving_that_atom_alone_eV_per_Å2": {"Si": [50.0, 50.0, 50.0], "C in the pure crystal": [45.1, 45.1, 45.1]}}}, "agreement": "At 300 K, 1e20 of these defects per cm³ lower the mean conductivity by 62% in r²SCAN, 62% in HSE06 and 62% in PBEsol. So the methods agree closely on the added resistivity, whose largest value is 1.11 times the smallest. Beside that of the C that it replaces, the guest's mean stiffness is 13% higher in r²SCAN, 9% higher in HSE06 and 11% higher in PBEsol. In every method the changes of mass and of the bonds scatter about equally. The lowest resonance is at 14 THz in r²SCAN, 14 THz in HSE06 and 14 THz in PBEsol.", "structure": {"host": {"cell_in_Å": {"r²SCAN": {"a": 3.561}, "HSE06": {"a": 3.543}, "PBEsol": {"a": 3.555}}, "sites_in_r²SCAN": [["C", "8a", 0.125, 0.125, 0.125]], "origin_choice": 2, "starting_structure": "a measured one from the Crystallography Open Database"}, "the_guest's_place_in_r²SCAN_as_fractions_of_the_cell": [0.125, 0.125, 0.125], "nearby_atoms_in_r²SCAN_in_Å_from_the_guest_with_x_along_a_and_y_in_the_plane_of_a_and_b": [["Si", 0.0, 0.0, 0.0], ["C", 0.99, -0.99, 0.99], ["C", 0.99, 0.99, -0.99], ["C", -0.99, 0.99, 0.99], ["C", -0.99, -0.99, -0.99], ["C", -0.01, 1.81, 1.81], ["C", -0.01, -1.81, -1.81], ["C", -1.81, -1.81, -0.01], ["C", -1.81, 0.01, 1.81], ["C", 1.81, 1.81, -0.01], ["C", 1.81, 0.01, -1.81], ["C", 0.01, 1.81, -1.81], ["C", -1.81, -0.01, -1.81], ["C", -1.81, 1.81, 0.01], ["C", 0.01, -1.81, 1.81], ["C", 1.81, -1.81, 0.01], ["C", 1.81, -0.01, 1.81]]}, "notes": {"on all the methods": ["These values are for this defect alone, spread at random, with no clusters or precipitates. The higher concentrations may be far more than the crystal can dissolve.", "Spin–orbit coupling is left out.", "In r²SCAN, the added resistivity at 1e20 per cm³ changes by 0.69% without the finest mesh of wavevectors, by relaxation times, and by 0.15% if the second neighbours' own force constants come from the strain alone.", "The pure crystal's own force constants and scattering rates were calculated once beforehand, in 65 core-hours, which the runs below leave out."]}, "run_times": ["r²SCAN relaxation in VASP (64 atoms): 77 s on 32 vCPUs (AMD EPYC).", "r²SCAN relaxation in VASP, 2 runs (64 to 216 atoms): 35 to 485 s each on 16 vCPUs (AMD EPYC, Intel Xeon).", "r²SCAN force constants in VASP, 2 runs (64 to 216 atoms): 228 to 1,125 s each on 16 vCPUs (AMD EPYC).", "the change in the force constants, and the supercell's stability, 4 runs: 2 to 3 s each on 4 vCPUs (AMD EPYC).", "the T-matrix, and the Boltzmann equation in phono3py, 3 runs: 430 to 459 s each on 16 vCPUs (AMD EPYC).", "the scattering's phase shifts, for any resonances, 3 runs: 79 to 107 s each on 16 vCPUs (AMD EPYC).", "HSE06 relaxation in VASP (64 atoms): 144 s on 16 vCPUs (AMD EPYC).", "HSE06 force constants in VASP (64 atoms): 851 s on 16 vCPUs (AMD EPYC).", "PBEsol relaxation in VASP (64 atoms): 34 s on 16 vCPUs (AMD EPYC).", "PBEsol force constants in VASP (64 atoms): 87 s on 16 vCPUs (Intel Xeon)."]}